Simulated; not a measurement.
{"formula": "Ti2NiOsSb2", "space_group": "I-42d", "property": "effective masses", "method": {"name": "r²SCAN without spin–orbit coupling or phonons, as the bare bands' conductivity masses, averaged over each edge's carriers at 300 K", "program": "The DFT code and BoltzTraP2 26.3.1", "known_error": "We have no test on the edges of a gap that may lie between d levels, whose masses depend strongly on the functional."}, "notes": ["A carrier's mass is the harmonic mean over directions.", "The distance to the next band is the least at one k-point, among the states within 0.1 eV of the edge.", "Spin–orbit coupling on its heavy atoms can change the masses markedly.", "Coordinates of k are in the reciprocal axes of the conventional cell."], "caution": "The crystal's structure or ground state is in some doubt; see the notes after the results.", "values": {"electron_mass_mₑ": 1.1, "electron_masses_by_direction_mₑ": {"in the ab plane": 0.95, "along c": 1.8}, "electron_density_of_states_mass_mₑ": 1.8, "effective_density_of_conduction_states_at_300_K_per_cm3": 5.9e+19, "conduction_bottom_at": "near k = (0, 0, 0.69)", "distance_to_the_next_conduction_band_eV": 0.0, "hole_mass_mₑ": 0.89, "hole_masses_by_direction_mₑ": {"in the ab plane": 0.98, "along c": 0.75}, "hole_density_of_states_mass_mₑ": 0.82, "effective_density_of_valence_states_at_300_K_per_cm3": 1.9e+19, "valence_top_at": "Γ", "distance_to_the_next_valence_band_eV": 0.08}, "structure": {"cell": {"a": 6.041, "c": 12.05}, "sites": [["Ti", "8d", 0.2536, 0.25, 0.125], ["Ni", "4a", 0, 0, 0], ["Os", "4b", 0, 0, 0.5], ["Sb", "8d", 0.7634, 0.25, 0.125]], "relaxed_in": "r²SCAN", "starting_structure": "a calculated one from the Open Quantum Materials Database"}, "ground_state": {"method": "r²SCAN", "program": "dft", "energy_above_hull_meV_per_atom": 0, "magnetic_order": "none"}, "notes_on_the_results": {"notes": ["The remaining notes are on the crystal's structure and ground state.", "Without spin–orbit coupling, a narrow gap in r²SCAN of a compound of Sb, Te, Hg or Tl can be too wide as well as too narrow."]}, "run_times": {"this_property": ["r²SCAN single point with band energies, 2 runs (12 atoms, 5×5×5 k-mesh): 37 s (bands at 30 k-points) and 38 s (bands at 21 k-points) on 4 vCPUs (Intel Xeon).", "r²SCAN single point with band energies, 4 runs (12 atoms, 5×5×5 k-mesh): from 10 s (bands at 147 k-points) to 51 s (bands at 320 k-points) on 16 vCPUs, summing to 2.3 min.", "BoltzTraP2, band interpolation and Boltzmann transport (12 atoms, 6 bands, 401 irreducible k-points): 18 s on 4 vCPUs (AMD EPYC).", "Together these used 43 vCPU-minutes."]}}